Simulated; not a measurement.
{"series": "Crystals of Ga with 3 ligands bound by 1 N and 1 O", "what_changes": "the ligands, or the crystal's form", "about": "These values are gathered from the members' own records, and the series may have further members that aren't given here. A pair of members is compared in the methods that have both. The methods disagree on it if two put it in opposite orders, each by more than any stated margin, and it's otherwise too close to tell if one is within that margin. Signs are counted likewise. A percentage is null where the mean size is within the margin. Agreement between methods doesn't show that they're right.", "quantities": [{"quantity": "the static energy of sublimation, in kJ/mol", "methods_and_checks": ["Plane-wave PAW DFT in VASP 6.6.1, at 520 eV, without spin–orbit coupling. rev-vdW-DF2 relaxed the crystal, with its cell and in its starting symmetry unless a mode at Γ proved clearly unstable, and the free molecule. r²SCAN-D4, r²SCAN+rVV10 and, in all but the dearest crystals, PBE0-D4 are single points on those structures. The compound is taken to stay this crystal and to evaporate whole: melting, other crystal forms, the loss of a ligand and decomposition weren't calculated, so a value doesn't show that it can be sublimed. In a check against measurements, rev-vdW-DF2 met our marks for enthalpies and temperatures, but missed our mark for changes between like compounds. They're mostly halides, carbonyls, cyclopentadienyls and β-diketonates, with no amide or alkoxide. Some vibrations, single points and gases' shapes were redone after its first scores. On 69 measured crystals the enthalpy's mean error was 13% in rev-vdW-DF2, 13% in r²SCAN-D4, 19% in r²SCAN+rVV10 and 11% in PBE0-D4, with biases of +8%, +3%, +17% and +3%. Part of that is the measurements', as two of one compound differ by 13% on average, in the 39 that have several. In rev-vdW-DF2 the change between 92 like pairs was off by 14 kJ/mol (81% of its mean size), with the right sign in 40 of the 53 changes of 10 kJ/mol or more. On 29, the kelvins at which a measured pressure is reached were off by 8%, 12%, 8% and 12%, in that order of methods, and the pressures by a mean 1.0, 1.6, 1.0 and 1.7 powers of ten. For the 16 metal-organics, hypothetical packings included, log10 of the calculated pressure over the measured one averaged +1.2, +1.9, +0.1 and +2.4, and 9 M(acac)3's entropies of sublimation were 12 to 20% too high, which r²SCAN+rVV10's high enthalpies offset. Hypothetical packings were off by 24% in 25 enthalpies and 15% in 6 temperatures, in rev-vdW-DF2. The worst temperature, ZrBr4's, was off by -44%."], "members": [{"member": "Ga(C9H16NO2)3 (C9H16NO2 is CCOCCN=C(C)C=C(C)[O-]) in P2_1/c, COD 7056889", "rev-vdW-DF2": 171.5, "r²SCAN-D4": 153.5, "r²SCAN+rVV10": 179.4, "PBE0-D4": 143.9}, {"member": "Ga(C8H7F3NO2)3 (C8H7F3NO2 is Cc1nc(C=C([O-])C(F)(F)F)oc1C) in Pbca, hypothetical, packed as its analogue in COD 4341940", "rev-vdW-DF2": 159.3, "r²SCAN-D4": 151.3, "r²SCAN+rVV10": 177.4, "PBE0-D4": 138.5}], "agreement": {"margin": 2.0, "all methods": {"on_each_member's_sign": {"agree": 2, "disagree": 0}, "on_each_pair's_order": {"agree": 0, "disagree": 0, "too_close_to_tell": 1}}, "r²SCAN-D4 against rev-vdW-DF2": {"on_each_member's_sign": {"agree": 2, "disagree": 0}, "on_each_pair's_order": {"agree": 1, "disagree": 0}, "mean_difference": -13.0, "mean_absolute_difference_as_percent_of_the_mean_size": 7.9, "mean_absolute_difference_in_changes_between_members_as_percent_of_their_mean_size": 82.0}, "r²SCAN+rVV10 against rev-vdW-DF2": {"on_each_member's_sign": {"agree": 2, "disagree": 0}, "on_each_pair's_order": {"agree": 0, "disagree": 0, "too_close_to_tell": 1}, "mean_difference": 13.0, "mean_absolute_difference_as_percent_of_the_mean_size": 7.9, "mean_absolute_difference_in_changes_between_members_as_percent_of_their_mean_size": 83.6}, "PBE0-D4 against rev-vdW-DF2": {"on_each_member's_sign": {"agree": 2, "disagree": 0}, "on_each_pair's_order": {"agree": 1, "disagree": 0}, "mean_difference": -24.2, "mean_absolute_difference_as_percent_of_the_mean_size": 14.6, "mean_absolute_difference_in_changes_between_members_as_percent_of_their_mean_size": 55.7}}}]}